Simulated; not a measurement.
{"formula": "YCu2Zn3", "space_group": "P6/mmm", "property": "Bader charges", "method": {"name": "r²SCAN, with Bader's analysis of the density", "program": "our DFT code", "known_error": "In our tests on over 100 crystals, our DFT code's and VASP's mean charges of an element differed by 0.01 e in the median, and by about 0.3 e at most, in perchlorates, where our DFT code's match a calculation with all the electrons."}, "notes": ["A Bader charge is not an oxidation state: in a salt it's usually smaller, and in an alloy it also counts how the atoms share the space.", "Our own script averages the atoms' charges, and gives any maximum of the density on a bond between two like atoms of a non-metal or metalloid to those atoms.", "Electrons between the atoms, as in an electride, count as an atom's unless the density has a maximum there."], "values": {"mean_charges_e": {"Y": 1.68, "Cu": -0.49, "Zn": -0.23}, "mean_basin_volumes_Å3": {"Y": 15.9, "Cu": 15.2, "Zn": 15.9}}, "structure": {"cell": {"a": 5.118, "c": 4.136}, "sites": [["Y", "1a", 0, 0, 0], ["Cu", "2c", "1/3", "2/3", 0], ["Zn", "3g", 0.5, 0, 0.5]], "relaxed_in": "r²SCAN", "starting_structure": "a calculated one from the Alexandria database"}, "ground_state": {"method": "r²SCAN", "program": "our DFT code", "energy_above_hull_meV_per_atom": 0, "magnetic_order": "none"}, "run_times": {"this_property": ["Our DFT code, r²SCAN single point with Bader charges (6 atoms, 1,200 k-points): 20 s on 4 vCPUs (AMD EPYC)."]}}